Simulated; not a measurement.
{"formula": "GdCrOS2", "space_group": "C2/m", "property": "relaxed structure and formation energy", "method": {"name": "r²SCAN", "program": "dft", "known_error": "On compounds other than oxides and halides in our tests, it missed measured formation enthalpies by 0.06 eV per atom and volumes by 1.6% on average. Its competing phases and elements may have used any of our builds. Put on one zero, their energies agreed within 0.13 meV per atom in nine of ten, but about one magnetic run in fifty ended in another state."}, "notes": ["A learned potential took the relaxation's first steps, and DFT finished it. No distortion of lower symmetry was looked for, except any that an order of spins or orbitals brings, so the crystal may be unstable against one.", "The hull is built from a list of measured and predicted phases of these elements, in the same method. Most of those were relaxed by a learned potential and then loosely by DFT, which in a few left the potential's cell as it was.", "In our tests the cohesive energies of 22 transition metals missed by 0.4 eV per atom on average, and a compound carries its elements' errors in proportion.", "A label such as Cr1 counts that element's sites, in the structure's order.", "Our list of phases has no other structure of this formula, so none was compared.", "Its gap is called direct or indirect in the zone of the magnetic cell, which is twice as large as the crystal's primitive cell and folds its bands.", "r²SCAN can choose the wrong magnetic order, or give one to a crystal that really has none."], "caution": "Some of these results are doubtful; see the notes after them.", "values": {"formation_energy_eV_per_atom": -2.232, "energy_above_hull_meV_per_atom": 1, "cohesive_energy_eV_per_atom": 5.48, "band_gap_eV": 0.83, "gap_is_direct": false, "least_direct_gap_eV": 1.22, "density_g_per_cm3": 5.94, "volume_Å3_per_atom": 16.17, "magnetic_order": "antiferromagnetic", "kind_of_order_is_decided_in_this_method": true, "net_moment_μB_per_formula_unit": 0.0, "dimensions_of_bonding": 3, "is_polar": false, "nearest_neighbours_Å": {"Cr–O": 1.97, "Gd–O": 2.27, "Cr–S": 2.41}, "neighbours": {"Gd": "3 O (2 at 2.27 and 1 at 2.35 Å) and 6 S (3 at 2.95, 2 at 3.07 and 1 at 3.22 Å) [1 more S at 3.83 Å]", "Cr1": "6 S (4 at 2.41 and 2 at 2.42 Å) [CrS₆ octahedron, angles 83 to 97°]", "Cr2": "2 O at 1.97 Å (180° apart) and 4 S at 2.45 Å [CrO₂S₄ octahedron, angles 84 to 96°]", "O": "1 Cr at 1.97 Å and 3 Gd (2 at 2.27 and 1 at 2.35 Å)", "S1": "3 Cr (1 at 2.42 and 2 at 2.45 Å) and 3 Gd (2 at 3.07 and 1 at 3.22 Å)", "S2": "2 Cr at 2.41 Å (97° apart) and 3 Gd at 2.95 Å"}, "shortest_distances_of_other_pairs_Å": {"Gd–Cr": 3.4, "Gd–Gd": 3.63, "Cr–Cr": 3.63}, "lowest_mixture_of_other_formulas": [{"formula": "Cr2S3", "space_group": "R-3", "share_of_atoms": 0.5, "formation_energy_eV_per_atom": -1.044, "structure_is_from": "the Materials Project"}, {"formula": "Gd2O2S", "space_group": "P-3m1", "share_of_atoms": 0.5, "formation_energy_eV_per_atom": -3.422, "structure_is_from": "the Materials Project"}], "energy_above_that_mixture_meV_per_atom": 1}, "structure": {"cell": {"a": 11.404, "b": 3.627, "c": 7.818, "beta": 90.58}, "sites": [["Gd", "4i", 0.2353, 0, 0.2955], ["Cr", "2a", 0, 0, 0], ["Cr", "2d", 0, 0.5, 0.5], ["O", "4i", 0.333, 0, 0.5619], ["S", "4i", 0.0473, 0, 0.6993], ["S", "4i", 0.3616, 0, 0.9687]], "relaxed_in": "r²SCAN", "before_relaxation": {"source": "a calculated one, made by putting other elements into a structure from the Materials Project or the Crystallography Open Database and relaxing it with the learned potential PET-OMat", "space_group": "C2/m", "cell": {"a": 11.533, "b": 3.642, "c": 7.851, "beta": 90.81}, "sites": [["Gd", "4i", 0.2342, 0, 0.2956], ["Cr", "2a", 0, 0, 0], ["Cr", "2d", 0, 0.5, 0.5], ["O", "4i", 0.3323, 0, 0.5627], ["S", "4i", 0.0482, 0, 0.702], ["S", "4i", 0.3628, 0, 0.9703]]}}, "notes_on_the_results": {"notes": ["Through its 3 O and 6 S, Gd shares faces with 2 Gd and 2 Cr, edges with 4 Gd and 4 Cr, and corners with 4 Gd and 4 Cr. Through its 6 S, Cr1 shares faces with 2 Gd, edges with 4 Gd and 2 Cr, and corners with 4 Gd and 4 Cr (Cr–S–Cr 125°). Through its 2 O and 4 S, Cr2 shares faces with 2 Gd, edges with 4 Gd and 2 Cr, and corners with 4 Gd and 4 Cr (Cr–S–Cr 125°).", "The formation energy is relative to ferromagnetic hcp Gd, antiferromagnetic bcc Cr, O₂ molecules and orthorhombic S₈.", "The relaxed crystal is itself among the listed phases, one from OQMD.", "Without a U, the gap in r²SCAN of a compound with moments on an open d shell can be several times too narrow."]}, "run_times": {"relaxation_and_ground_state": ["r²SCAN single point, 7 runs (10 atoms, spin-polarised): from 11 s to 26 s (both of those: 96 k-points, light settings) on 4 vCPUs (Intel Xeon), summing to 2.2 min.", "r²SCAN single point, 11 runs (spin-polarised): from 9 s (20 atoms, 48 k-points, light settings) to 26 s (10 atoms, 240 k-points) on 16 vCPUs (Intel Xeon), summing to 2.9 min.", "r²SCAN relaxation (10 atoms, 108 k-points, spin-polarised, 6 steps): 25 s on 16 vCPUs (Intel Xeon).", "r²SCAN single point with band energies, 3 runs (20 atoms, 120 k-points, spin-polarised): from 33 s (bands at 143 k-points) to 54 s (bands at 61 k-points) on 16 vCPUs (Intel Xeon), summing to 2.0 min.", "Together these used 95 vCPU-minutes."]}}